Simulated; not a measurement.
{"formula": "MgCo2Mn4O12", "space_group": "C2", "property": "electric field gradients and quadrupole couplings", "method": {"name": "r²SCAN+U+rVV10 (U = 2.3 eV on Co and 1.7 eV on Mn)", "program": "dft", "known_error": "In our tests on 74 crystals, none a known magnet or with a U, 83 quadrupole couplings lay typically 10% from the measured ones, but small ones can be far off, and in four salts with nearly degenerate d orbitals Fe's Mössbauer splittings were mostly 1.6 to 3 times too large."}, "notes": ["The gradients are for atoms at rest. Vzz is the tensor's principal value of largest size. A coupling is the size of eQVzz/h, for the isotope's tabulated quadrupole moment Q (Stone, IAEA, INDC(NDS)-0833, 2021). A site's number counts its element's sites in the structure's order.", "The gradients are those of the magnetic state, whose order, uneven filling of the orbitals or slight distortion can give a site a gradient or an asymmetry that the structure's symmetry forbids. Where it makes a site's atoms differ, the largest is given. An NQR line leaves out the hyperfine field of that order, which would split it.", "The remaining notes are on the crystal's structure and ground state.", "In our tests on oxides, the gap in r²SCAN with a U missed measured ones by 0.5 eV on average, and was about as often too wide as too narrow.", "r²SCAN+U+rVV10 can choose the wrong magnetic order, or give one to a crystal that really has none."], "caution": "The crystal's structure or ground state is in some doubt; see the notes after the results.", "structure": {"cell": {"a": 8.466, "b": 4.876, "c": 9.597, "beta": 99.4}, "sites": [["Mg", "2a", 0, -0.003, 0], ["Co", "4c", 0.2066, 0.1588, 0.2614], ["Mn", "4c", 0.0396, 0.6557, 0.2657], ["Mn", "4c", 0.128, 0.1585, 0.7346], ["O", "4c", 0.018, 0.3148, 0.1541], ["O", "4c", 0.0576, 0.9914, 0.3629], ["O", "4c", 0.1084, 0.4914, 0.6371], ["O", "4c", 0.1403, 0.8317, 0.8463], ["O", "4c", 0.1803, 0.8276, 0.1541], ["O", "4c", 0.2248, 0.4923, 0.3629]], "relaxed_in": "r²SCAN+U+rVV10 (U = 2.3 eV on Co and 1.7 eV on Mn)", "starting_structure": "a calculated one from the Alexandria database"}, "values": {"sites": {"Mg": {"Vzz_1e21_V_per_m2": -1.1, "asymmetry": 0.36, "isotope": "25Mg", "quadrupole_coupling_size_MHz": 5.29, "highest_NQR_line_MHz": 1.55}, "Co": {"Vzz_1e21_V_per_m2": 3.61, "asymmetry": 0.76, "Vzz_axis": "towards a neighbouring O", "isotope": "59Co", "quadrupole_coupling_size_MHz": 36.7, "highest_NQR_line_MHz": 7.37}, "Mn1": {"Vzz_1e21_V_per_m2": 3.08, "asymmetry": 0.27, "isotope": "55Mn", "quadrupole_coupling_size_MHz": 24.6, "highest_NQR_line_MHz": 7.28}, "Mn2": {"Vzz_1e21_V_per_m2": 3.19, "asymmetry": 0.24, "isotope": "55Mn", "quadrupole_coupling_size_MHz": 25.4, "highest_NQR_line_MHz": 7.54}, "O1": {"Vzz_1e21_V_per_m2": -1.94, "asymmetry": 0.45, "isotope": "17O", "quadrupole_coupling_size_MHz": 1.2, "highest_NQR_line_MHz": 0.347}, "O2": {"Vzz_1e21_V_per_m2": -4.84, "asymmetry": 0.09, "isotope": "17O", "quadrupole_coupling_size_MHz": 3.0, "highest_NQR_line_MHz": 0.898}, "O3": {"Vzz_1e21_V_per_m2": -4.26, "asymmetry": 0.0, "isotope": "17O", "quadrupole_coupling_size_MHz": 2.64, "highest_NQR_line_MHz": 0.791}, "O4": {"Vzz_1e21_V_per_m2": -1.62, "asymmetry": 0.15, "isotope": "17O", "quadrupole_coupling_size_MHz": 1.0, "highest_NQR_line_MHz": 0.299}, "O5": {"Vzz_1e21_V_per_m2": -1.91, "asymmetry": 0.47, "isotope": "17O", "quadrupole_coupling_size_MHz": 1.18, "highest_NQR_line_MHz": 0.341}, "O6": {"Vzz_1e21_V_per_m2": -4.24, "asymmetry": 0.03, "isotope": "17O", "quadrupole_coupling_size_MHz": 2.63, "highest_NQR_line_MHz": 0.787}}}, "ground_state": {"method": "r²SCAN+U+rVV10", "program": "dft", "energy_above_hull_meV_per_atom": 87, "magnetic_order": "ferromagnetic", "kind_of_order_is_decided_in_this_method": false}, "notes_on_the_results": {"notes": ["By Löwdin's projections, Co's d orbitals hold 7.29 electrons, and dxy + dx²−y² − (dxz + dyz)/2 − dz² is +0.08, with z along the axis of Vzz. These counts move charge from anions to cations, so they compare only between sites with like neighbours, and to about 0.03 electron. A positive imbalance makes Vzz more positive, but uneven p orbitals, which aren't counted, often outweigh it.", "The remaining notes are on the crystal's structure and ground state.", "Another structure of this formula, one from the Materials Project in space group P1, lies 10 meV per atom below the crystal.", "The magnetic order is undecided, since the lowest states are too close to rank with confidence.", "The gap depends on the order: in r²SCAN+U+rVV10 and on the same k-points, another state, with opposed spins and no net moment, has a gap that is 0.09 eV wider."]}, "run_times": {"this_property": ["r²SCAN+U+rVV10 single point with electric field gradients (19 atoms, 256 k-points, spin-polarised): 2.1 min on 16 vCPUs (AMD EPYC).", "r²SCAN+U+rVV10 single point (19 atoms, 256 k-points, spin-polarised): 2.3 min on 16 vCPUs (AMD EPYC).", "Together these used 71 vCPU-minutes."]}}